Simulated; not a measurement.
{"title": "H₂O₂ breaking the Si–Si back bond of (*Si)₂SiF₂, on Si(111), with one H on each top Si atom (after 1 HF)", "sort": "cleavage of a back bond", "process": "chemical etching, by neutral molecules or atoms in a vacuum, with no ions, light or solvent", "equation": "(*Si)₂SiF₂ + H₂O₂(g) → (*Si)SiF₂(OH) + *Si(OH)", "notation": "A star marks an atom that is bound to the rest of the solid, a dot a dangling bond, and (g) one molecule or atom in the gas.", "surface": "Si(111), with one H on each top Si atom. On the reacting Si atom, F took the place of H. The surface had already been through (*Si)₃SiF + HF(g) → (*Si)₂SiF₂ + *SiH. Each earlier step gave the lowest such product that a search found, whatever its barrier.", "molecules": ["H₂O₂, hydrogen peroxide"], "series": [{"series": "A molecule breaks one of a surface atom's bonds (the proton's relay: none; the surface: Si(111), with one H on each top Si atom; the site: 1; the bond: to *Si (a back bond); the atom's end groups: F₂; the atom's bonds to the solid: 2; the earlier steps: 1 × HF)", "what_changes": "the etchant", "here": "H₂O₂"}, {"series": "A molecule breaks one of a surface atom's bonds (the etchant: H₂O₂; the proton's relay: none; the atom's end groups: F₂; the atom's bonds to the solid: 2; the earlier steps: 1 × HF; the kind of bond: one to the solid)", "what_changes": "the surface and its site, and where an atom has unlike bonds the one that breaks", "here": "Si(111), with one H on each top Si atom; site 1; (*Si)₂SiF₂; bond to *Si (a back bond)"}, {"series": "A molecule breaks one of a surface atom's bonds (the etchant: H₂O₂; the proton's relay: none; the surface: Si(111), with one H on each top Si atom; the site: 1; the atom's end groups at first: F; the kind of bond: one to the solid; the earlier steps' gas: HF)", "what_changes": "the number of earlier steps on that atom", "here": "1, (*Si)₂SiF₂, bond to *Si (a back bond)"}], "method": {"slab": "The slab was cut from the bulk crystal, with 3 bilayers and an H-capped back. The lowest bilayer and its H are held. For this record DFT relaxed all but the 27 held atoms of the slab's 74 (Si₅₄H₁₈F₂), in a periodic cell of 11.53 by 11.53 Å at 120° (1.15 nm²) that is 25 Å high.", "dft": "Plane-wave PAW DFT, with a cutoff of 570 eV (around which the plane waves fade out), a 2×2 mesh of k-points shifted from Γ by 0.5 and 0.5 of a step, Gaussian smearing of 0.01 eV and a dipole correction. Each gas is one molecule in a box, at the same cutoff. Structures were converged on r²SCAN+rVV10's own forces, to 0.03 eV/Å unless a doubt says otherwise, by our optimiser, in which a learned potential only chooses the next point. Each energy is then a single point with a search for lower electronic states, magnetic ones included. The values in HSE06-D3(BJ), rev-vdW-DF2, RPBE and ωB97M-V are such single points on r²SCAN+rVV10's structures, and not those methods' own minima or saddles. RPBE has no dispersion term, so can put a state that dispersion binds, as it does a large adsorbed molecule, far too high.", "search": "Paths were searched with the potential PET-MAD (PET-MAD-S 1.6, learned from r²SCAN without spin), with D3(BJ) added. From 2 choices of reacting atoms it relaxed 80 poses with the bonds half made, tried to climb from 16 of them to saddles, and drove the bonds from 26 other starts, and found 0 paths. A path, or another reaction altogether, may exist. Beside those counts, a second search from 40 new starts, with another learned potential, offered DFT no further path. Paths that begin after some other reaction were refused. Products with no other broken bond were also sought from every side of the bond. A further try sought open lines along which to lead the etchant to the bond, but none looked promising in PET-MAD, so DFT followed none.", "zero_point_terms": "They are harmonic, from the vibrations of 14 atoms at and around the reacting bonds, with all the others held.", "warnings": "The optimiser's points go through the program's interface for dynamics, which can warn of a trajectory's energy whenever the search jumps to an unrelated structure. A real change of electronic state at a given structure shows against its single point, and is then listed as a doubt."}, "known_errors": ["Where 17 saddles from the same search were set against experiments, mostly for small molecules on silicon and metals, r²SCAN+rVV10's energy from the gas was off by 0.38 eV on average (70% of their mean size), and too low in 16. Against seven measured activation energies of eliminations from silanes, halodisilanes and germanes in the gas, r²SCAN+rVV10 with zero-point terms was off by 0.18 eV on average (8%), and missed our mark on the changes between like reactions (0.28 eV off, or about 100% of their mean size). On those molecules ωB97M-V (7%) and CCSD(T) (5%) met our marks. The highest step of one atom's removal didn't predict the measured activation energies of eight whole etches of Si and SiO₂, and missed our mark. Three of those, all by halogens or their atoms, had a stage for which no path to a stable product was found, and the other five were off by 0.8 eV on average (about 80%).", "In a random 44 steps with a whole barrier, a harder search from another seed moved that by a mean 0.04 eV (3%), and lowered no highest saddle by over 0.05 eV, but in two it found only a barrier 0.3 or 0.5 eV (5 or 48%) higher. Of eight with a partial or stray path, it lowered one by 1.05 eV (75% of those barriers' mean). Of 11 with no barrier, it gave a saddle in one. ", "Energies are electronic ones, extrapolated to no smearing, with no zero-point, thermal or entropy terms and no spin–orbit coupling. They hold for this slab and coverage, and the slab's size wasn't varied for this case.", "A surface that earlier steps prepared may not be in its lowest form. "], "doubts": ["In this step both of the molecule's halves form new bonds. A step in which one atom is taken and the rest escapes as a radical wasn't searched, and may be easier."], "reacting_bonds": {"mechanism_searched": "The reacting Si atom gains OH, and the Si atom from which it parts gains OH.", "where_the_product's_search_began": "directly", "bonds_to_form": ["Si46–O75", "Si45–O76"], "bonds_to_break": ["O75–O76", "Si46–Si45"]}, "outcome": "No path for this step was found, so the barrier is unknown. The search ended thus: “The search with the potential found no path.” The product is the lowest that a separate search with the potential found, relaxed by DFT. But a freer search for the etchant's first reaction there, which has a record of its own, did find a path on which this bond parts.", "values": [{"quantity": "barrier", "definition": "No path was found.", "eV": null}, {"quantity": "reaction energy", "definition": "The energy of the surface after the step less that of the reactants apart. It's negative where the step releases energy.", "eV": {"r²SCAN+rVV10": -4.81, "HSE06-D3(BJ)": -4.56, "rev-vdW-DF2": -4.41, "RPBE": -3.58, "ωB97M-V": -4.93}, "agreement": "The slab's 4 methods with dispersion agree on the sign, and span 0.52 eV, or 11% of r²SCAN+rVV10's value. RPBE, without dispersion, has the same sign as r²SCAN+rVV10.", "zero_point_term_to_add_eV": {"r²SCAN+rVV10": 0.08}}], "states": {"about": "All of these are r²SCAN+rVV10's, unless a key names another method. An atom's number is its place in the cell, and a bonded neighbour is any atom within about 1.3 times the sum of the covalent radii, which at a saddle can be a mere contact. Energies count from the surface before the step, with any arriving gas far away. Stiff vibrations are the harmonic ones above 1300 cm⁻¹, of the atoms around the reacting bonds alone. Bader's charges are left out where their basins were doubtful, and on a slab with covalent bonds between like atoms, where their signs can mislead. Löwdin's are on another scale, and are too positive by the electrons that their orbitals miss, as their mean shows. A slab's gap and edges are those of the whole thin slab at its k-points, surface states and underside included, so they aren't the material's own. Those points omit Γ, so they can overstate even the slab's gap, and serve only to compare states. Where a molecule has no bound empty level, its LUMO is a state of its box. The dipole is the whole cell's, and is positive where its positive end is on top.", "in_order": [{"state": "the surface before the step", "is": "a minimum", "lengths_Å": {"Si46–Si45": 2.36}, "stiff_vibrations_per_cm": [2154, 2172], "bonded_neighbours_Å": {"Si45": "Si48 2.34, Si54 2.35, Si46 2.36, Si30 2.38", "Si46": "F73 1.61, F72 1.62, Si45 2.36, Si43 2.36"}, "loewdin_charges_e": {"Si45": -0.06, "Si46": 1.19, "mean of all atoms": 0.04}, "gap_eV": {"r²SCAN+rVV10": 1.48, "HSE06-D3(BJ)": 1.9}, "band_edges_from_the_vacuum_eV": {"r²SCAN+rVV10": {"highest_filled": -5.38, "lowest_empty": -3.9}, "HSE06-D3(BJ)": {"highest_filled": -5.63, "lowest_empty": -3.73}}, "dipole_e_Å": -0.2}, {"state": "the arriving gas", "is": "a molecule of H₂O₂", "lengths_Å": {"O75–O76": 1.45}, "stiff_vibrations_per_cm": [1335, 1441, 3756, 3760], "bonded_neighbours_Å": {"O75": "H77 0.97, O76 1.45", "O76": "H78 0.97, O75 1.45"}, "loewdin_charges_e": {"O75": -0.36, "O76": -0.36, "mean of all atoms": 0.04}, "homo_lumo_gap_eV": {"r²SCAN+rVV10": 5.96, "HSE06-D3(BJ)": 7.36}}, {"state": "the surface after the step", "is": "a minimum", "energy_eV": -4.81, "lengths_Å": {"Si46–O75": 1.66, "Si45–O76": 1.71, "O75–O76": 2.37, "Si46–Si45": 3.49}, "stiff_vibrations_per_cm": [2147, 2188, 3660, 3851], "bonded_neighbours_Å": {"Si45": "O76 1.71, Si48 2.32, Si54 2.33, Si30 2.40", "Si46": "F72 1.60, F73 1.64, O75 1.66, O76 2.02, Si43 2.38", "O75": "H77 0.96, Si46 1.66", "O76": "H78 0.97, Si45 1.71, Si46 2.02"}, "loewdin_charges_e": {"Si45": 0.53, "Si46": 1.6, "O75": -0.77, "O76": -0.67, "mean of all atoms": 0.04}, "gap_eV": {"r²SCAN+rVV10": 1.53, "HSE06-D3(BJ)": 1.96}, "band_edges_from_the_vacuum_eV": {"r²SCAN+rVV10": {"highest_filled": -5.36, "lowest_empty": -3.83}, "HSE06-D3(BJ)": {"highest_filled": -5.63, "lowest_empty": -3.67}}, "dipole_e_Å": -0.17, "other_bonds_since_the_reactants": "Si46–O76 formed"}]}, "structures": {"about": "Positions in Å of the reacting groups and the atoms that hold them, with the vacuum along +z. The minima and saddles are r²SCAN+rVV10's. The slab is periodic in its plane, so two bonded atoms may be printed a cell apart.", "the surface before the step": "Si30 3.84 2.25 11.48; Si43 1.84 5.53 13.86; Si45 3.78 2.15 13.86; Si46 3.28 4.11 15.09; Si48 5.74 1.07 14.57; Si54 1.85 1.01 14.54; F72 2.31 3.55 16.25; F73 4.41 4.76 16.03", "the surface after the step": "Si30 3.85 2.26 11.49; Si43 1.82 5.50 13.99; Si45 3.83 2.00 13.88; Si46 2.86 4.64 15.95; Si48 5.78 0.93 14.51; Si54 1.82 1.06 14.56; F72 2.21 3.31 16.55; F73 2.00 5.67 16.90; O75 4.36 5.08 16.50; O76 4.01 3.35 14.91; H77 4.33 5.77 17.17; H78 4.92 3.62 15.10"}, "run_times": ["r²SCAN+rVV10 relaxation, with the learned potential PET-MAD choosing the steps, 11 runs (72 to 78 atoms): 26 to 154 s each on 16 vCPUs (AMD EPYC, Intel Xeon).", "r²SCAN+rVV10 single point, with a search for lower electronic states, 14 runs (72 to 78 atoms): 39 to 131 s each on 16 vCPUs (AMD EPYC, Intel Xeon).", "search for the lowest product with the learned potential PET-MAD and D3(BJ), 2 runs (74 to 78 atoms): 104 to 294 s each on 16 vCPUs (AMD EPYC, Intel Xeon).", "r²SCAN+rVV10 relaxation of a molecule in the DFT code, with the learned potential PET-MAD choosing the steps, 2 runs (2 to 4 atoms): 11 to 28 s each on 8 vCPUs (AMD EPYC).", "r²SCAN+rVV10 single point of a molecule in the DFT code, with a search for lower electronic states, 2 runs (2 to 4 atoms): 17 to 27 s each on 8 vCPUs (AMD EPYC).", "relaxations with the learned potential PET-MAD and D3(BJ) (74 atoms): 138 s on 8 vCPUs (AMD EPYC).", "search for the step's paths with the learned potential PET-MAD and D3(BJ), 2 runs (78 atoms): 2,473 to 3,735 s each on 16 vCPUs (AMD EPYC).", "starts for a second search with the learned potential PET-MAD and D3(BJ), 2 runs (78 atoms): 291 to 310 s each on 8 vCPUs (AMD EPYC).", "searches for saddles and their ends with a learned potential, and not DFT, 2 runs (78 atoms): 110 to 282 s each on one shared H100.", "rev-vdW-DF2 single point of a molecule in the DFT code, with a search for lower electronic states (4 atoms): 20 s on 8 vCPUs (AMD EPYC).", "RPBE single point of a molecule in the DFT code, with a search for lower electronic states (4 atoms): 10 s on 8 vCPUs (AMD EPYC).", "HSE06-D3(BJ) single point of a molecule in the DFT code, with a search for lower electronic states (4 atoms): 17 s on 8 vCPUs (AMD EPYC).", "ωB97M-V single point of a molecule in the DFT code, with a search for lower electronic states (4 atoms): 41 s on 8 vCPUs (AMD EPYC).", "rev-vdW-DF2 single point, with a search for lower electronic states, 2 runs (74 to 78 atoms): 35 to 45 s each on 16 vCPUs (AMD EPYC).", "RPBE single point, with a search for lower electronic states, 2 runs (74 to 78 atoms): 24 to 37 s each on 16 vCPUs (AMD EPYC).", "HSE06-D3(BJ) single point, with a search for lower electronic states, 2 runs (74 to 78 atoms): 14 to 16 s each on one H200.", "ωB97M-V single point, with a search for lower electronic states (74 atoms): 45 s on one H200.", "ωB97M-V single point, with a search for lower electronic states (78 atoms): 42 s on one H100.", "r²SCAN+rVV10 force constants by finite differences in the DFT code, 6 runs (74 to 78 atoms): 345 to 710 s each on 16 vCPUs (AMD EPYC).", "r²SCAN+rVV10 force constants by finite differences in the DFT code (4 atoms): 91 s on 8 vCPUs (AMD EPYC).", "r²SCAN+rVV10 search for saddles and their ends in the DFT code, with the learned potential PET-MAD choosing the steps (78 atoms): 835 s on 16 vCPUs (AMD EPYC).", "rev-vdW-DF2 single points on 3 structures in the DFT code, with a search for lower electronic states (78 atoms): 193 s on 16 vCPUs (AMD EPYC).", "RPBE single points on 3 structures in the DFT code, with a search for lower electronic states (78 atoms): 157 s on 16 vCPUs (AMD EPYC).", "HSE06-D3(BJ) single points on 3 structures in the DFT code, with a search for lower electronic states (78 atoms): 63 s on one H100.", "single points of a molecule or a capped cluster in HSE06-D3(BJ), ωB97M-V, r²SCAN+rVV10, in a triple-zeta basis, in the DFT code, 5 runs (4 to 29 atoms): 6 to 45 s each on 8 vCPUs (AMD EPYC).", "CCSD(T) of a molecule or a capped cluster in a triple-zeta basis, with MP2 in a quadruple-zeta one, in the DFT code, 4 runs (25 to 29 atoms): 102 to 353 s each on 32 vCPUs (AMD EPYC).", "CCSD(T) of a molecule or a capped cluster in a triple-zeta basis, with MP2 in a quadruple-zeta one, in the DFT code (4 atoms): 8 s on 8 vCPUs (AMD EPYC).", "search for open lines to the bond with the learned potential PET-MAD and D3(BJ) (78 atoms): 684 s on 16 vCPUs (AMD EPYC).", "search for an intact product with the learned potential PET-MAD and D3(BJ) (78 atoms): 452 s on 16 vCPUs (AMD EPYC)."]}